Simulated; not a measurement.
{"formula": "Ni2Pt", "space_group": "C2/m", "property": "phonon spectrum", "method": {"name": "harmonic phonons by finite displacements in r²SCAN", "program": "The DFT code for the forces and phonopy 4.13 for the interpolation, with our own scripts for the force constants and sums"}, "notes": ["The force constants are from frozen waves at 14 distinct wavevectors, on a superlattice that is at least 12 Å across.", "The electrons are smeared by 0.15 eV, which weakens any anomaly that comes from the Fermi surface.", "The zone's boundary is listed only where a wave doubles the cell.", "The k-points can move a metal's low modes far: in our tests a denser mesh raised one by half in one metal, and made a large imaginary one real in another.", "The spectrum is that of this magnetic state, and weak moments that the real metal lacks could hide an instability.", "The dispersion's lines are in the reciprocal axes of the conventional cell, and run from Γ up to the wave that doubles the primitive cell. A point with * is interpolated, which is least sure for the lowest branches, and can make a real mode imaginary.", "r²SCAN can invent an imaginary mode in a magnetic metal: in our test it gave a stable ferromagnet (hcp Co) a large one, in two programs.", "A negative frequency is an imaginary one.", "Wavevectors q are in the reciprocal axes of the conventional cell.", "The values leave out spin–orbit coupling.", "The remaining notes are on the crystal's structure and ground state.", "r²SCAN can give a metal moments that are too large, or that the real one lacks, and can choose the wrong order."], "caution": "Some of these results are doubtful; see the notes after them.", "values": {"has_imaginary_modes": null, "most_imaginary_frequency_cm-1": null, "most_imaginary_at": null, "highest_frequency_cm-1": null, "optical_frequencies_at_gamma_cm-1": null, "frequencies_at_zone_boundary_cm-1": null, "dispersion_cm-1": null, "density_of_states": null, "mean_frequency_cm-1": null, "zero_point_energy_meV_per_atom": null, "vibrational_entropy_J_per_K_mol_atoms": null, "isochoric_heat_capacity_J_per_K_mol_atoms": null}, "structure": {"cell": {"a": 8.098, "b": 3.696, "c": 5.171, "beta": 107.14}, "sites": [["Ni", "2a", 0, 0, 0], ["Ni", "2c", 0, 0, 0.5], ["Ni", "4i", 0.3316, 0, 0.1641], ["Pt", "4i", 0.34, 0, 0.6791]], "relaxed_in": "r²SCAN", "starting_structure": "a calculated one from the Alexandria database"}, "ground_state": {"method": "r²SCAN", "program": "dft", "energy_above_hull_meV_per_atom": 9, "magnetic_order": "ferromagnetic"}, "notes_on_the_results": {"notes": ["Harmonic force constants are symmetric, but those from this crystal's frozen waves depart from that by up to 2.7 eV/Å², where under 0.01 is usual. So the waves' forces are unsound, perhaps because the electrons didn't keep one state as the atoms moved, and they don't show whether the crystal would distort. None of the spectrum's numbers counts as a value.", "The imaginary modes weren't calculated again with more k-points, although too few can make one where the bands are steep.", "There are imaginary modes at 7 of the 14 wavevectors that were calculated. The lowest calculated mode is 205i cm⁻¹ at q = (1/2, 1/2, 0). It has 57% of its kinetic energy on Ni and 43% on Pt, and moves the atoms mostly along a. Ni moves furthest.", "The sums over the modes don't count as values, since they need every mode to be real. With every imaginary mode, which is 3.2% of all, taken as a real one of the same size, the sums over the zone give a mean frequency of 164 cm⁻¹, a zero-point energy of 30.5 meV per atom, and at 298 K an entropy of 33.9 and a heat capacity of 23.5 J/(K·mol of atoms).", "The forces are those of its calculated ferromagnetic order at 0 K."], "on_the_method": {"known_error": "This calculation's forces are unsound, so the errors that the method had in our tests don't apply to it."}}, "run_times": {"this_property": ["r²SCAN single point, 116 runs (spin-polarised): from 54 s (6 atoms, 1,440 k-points) to 24 min (24 atoms, 360 k-points) on 16 vCPUs, summing to 18 h.", "phonopy, phonon spectrum and thermal properties from given force constants (6 atoms): 2 s on 4 vCPUs (AMD EPYC).", "phonopy, phonon density of states from given force constants (6 atoms): 1 s on 4 vCPUs (AMD EPYC).", "phonopy, phonon dispersion from given force constants (6 atoms): 1 s on 4 vCPUs (AMD EPYC).", "Together these used 281 vCPU-hours."]}}